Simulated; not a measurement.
{"formula": "LiTlHgS2", "space_group": "C2/m", "property": "effective masses", "method": {"name": "r²SCAN+rVV10 without spin–orbit coupling or phonons, as the bare bands' conductivity masses, averaged over each edge's carriers at 300 K", "program": "The DFT code and BoltzTraP2 26.3.1", "known_error": "In our tests against HSE06 with spin–orbit coupling, r²SCAN's mean masses were 8% off for the electrons of 12 semiconductors and 13% off for the holes of nine, which were mostly too light."}, "notes": ["A carrier's mass is the harmonic mean over directions.", "The distance to the next band is the least at one k-point, among the states within 0.1 eV of the edge.", "Spin–orbit coupling on its heavy atoms can change the masses markedly.", "Coordinates of k are in the reciprocal axes of the conventional cell.", "The remaining notes are on the crystal's structure and ground state.", "The gap in r²SCAN+rVV10 is typically 20 to 30% too narrow, by our tests."], "caution": "The crystal's structure or ground state is in some doubt; see the notes after the results.", "structure": {"cell": {"a": 13.146, "b": 4.069, "c": 9.251, "beta": 106.55}, "sites": [["Li", "4i", 0.1827, 0, 0.0597], ["Tl", "4i", 0.1412, 0, 0.6505], ["Hg", "4i", 0.4379, 0, 0.7918], ["S", "4i", 0.1715, 0, 0.321], ["S", "4i", 0.3722, 0, 0.0762]], "relaxed_in": "r²SCAN+rVV10", "starting_structure": "a calculated one from the Alexandria database"}, "values": {"electron_mass_mₑ": 0.39, "electron_masses_by_direction_mₑ": {"along b": 0.25, "at 7° from a": 0.33, "at 7° from the normal to the ab plane": 1.4}, "electron_density_of_states_mass_mₑ": 0.48, "effective_density_of_conduction_states_at_300_K_per_cm3": 8.4e+18, "conduction_bottom_at": "zone-boundary point k = (1, 0, 0)", "distance_to_the_next_conduction_band_eV": 0.61, "hole_mass_mₑ": 0.87, "hole_masses_by_direction_mₑ": {"along b": 0.58, "at 9° from the normal to the ab plane": 1.1, "at 9° from a": 1.2}, "hole_density_of_states_mass_mₑ": 1.5, "effective_density_of_valence_states_at_300_K_per_cm3": 4.4e+19, "valence_top_at": "near k = (0, 0.16, 0.45)", "distance_to_the_next_valence_band_eV": 0.16}, "ground_state": {"method": "r²SCAN+rVV10", "program": "dft", "energy_above_hull_meV_per_atom": 55, "magnetic_order": "none"}, "notes_on_the_results": {"notes": ["The remaining notes are on the crystal's structure and ground state.", "The crystal's relaxation moved far from the starting structure."]}, "run_times": {"this_property": ["r²SCAN+rVV10 single point with band energies, 6 runs (10 atoms, 48 k-points): from 4 s (bands at 64 k-points) to 17 s (bands at 320 k-points) on 16 vCPUs, summing to 66 s.", "r²SCAN+rVV10 single point with band energies (10 atoms, 48 k-points, bands at 1 k-point): 9 s on 4 vCPUs (Intel Xeon).", "BoltzTraP2, band interpolation and Boltzmann transport (10 atoms, 5 bands, 642 irreducible k-points): 32 s on 4 vCPUs (AMD EPYC).", "Together these used 20 vCPU-minutes."]}}